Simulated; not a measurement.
{"formula": "Bi14Te13S8", "space_group": "R-3", "property": "Bader charges", "method": {"name": "r²SCAN+rVV10, with Bader's analysis of the density", "program": "our DFT code", "known_error": "In our tests on over 100 crystals, our DFT code's and VASP's mean charges of an element differed by 0.01 e in the median, and by about 0.3 e at most, in perchlorates, where our DFT code's match a calculation with all the electrons."}, "notes": ["Sites are numbered by element in the order of the structure's list, and are given only where an element's atoms differ by 0.05 e or more.", "A Bader charge is not an oxidation state: in a salt it's usually smaller, and in an alloy it also counts how the atoms share the space.", "Our own script averages the atoms' charges, and gives any maximum of the density on a bond between two like atoms of a non-metal or metalloid to those atoms.", "The values leave out spin–orbit coupling.", "The remaining notes are on the crystal's structure and ground state.", "The ground state's band edges weren't searched for again with spin–orbit coupling, so its gap with that may be too wide. The ground state's two gaps alone don't show whether spin–orbit coupling has inverted the bands.", "Without spin–orbit coupling, the gap in r²SCAN+rVV10 of a compound of Pb, Bi or Po can be far wider than the real one, as it is in PbTe and Bi₂Te₃.", "With spin–orbit coupling a gap in r²SCAN+rVV10 is usually too narrow, unless the bands are inverted, so it needn't be nearer the real one than the gap without."], "values": {"mean_charges_e": {"Bi": 0.97, "Te": -0.45, "S": -0.96}, "charges_of_unlike_sites_e": {"Bi1": 0.94, "Bi2": 1.09, "Bi3": 0.87, "Te1": -0.66, "Te2": -0.43, "Te3": -0.44, "S1": -0.84, "S2": -1.01}, "mean_basin_volumes_Å3": {"Bi": 25.2, "Te": 40.8, "S": 28.7}}, "structure": {"cell": {"a": 11.206, "c": 30.682}, "sites": [["Bi", "6c", 0, 0, 0.3923], ["Bi", "18f", 0.0432, 0.2295, 0.2772], ["Bi", "18f", 0.052, 0.2475, 0.0613], ["Te", "3a", 0, 0, 0], ["Te", "18f", 0.0518, 0.2408, 0.8833], ["Te", "18f", 0.0618, 0.2426, 0.4509], ["S", "6c", 0, 0, 0.2323], ["S", "18f", 0.0419, 0.237, 0.666]], "relaxed_in": "r²SCAN+rVV10", "starting_structure": "a calculated one from the Materials Project"}, "ground_state": {"method": "r²SCAN+rVV10", "program": "our DFT code", "energy_above_hull_meV_per_atom": 17, "magnetic_order": "none"}, "run_times": {"this_property": ["Our DFT code, r²SCAN+rVV10 single point with Bader charges (35 atoms, 50 k-points): 57 s on 16 vCPUs (AMD EPYC)."]}}